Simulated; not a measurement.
{"what": "the Si 2p and O 1s XPS lines at a defect", "defect": "a dangling bond on Si, backed by three O", "place": "6.1 Å into the amorphous SiO₂ from interface 1, strained Si₀.₇₅Ge₀.₂₅(110) under nitrided SiO₂", "stack": "nitrided SiO₂ on strained Si₀.₇₅Ge₀.₂₅(110)", "model": "The clean cell has 235 atoms and is 10.9 × 11.5 Å in the plane. It repeats 19 Å of Si₀.₇₅Ge₀.₂₅ and 13 Å of amorphous SiO₂, with no vacuum. In the plane the Si₀.₇₅Ge₀.₂₅ has r²SCAN's lattice constant of Si (a = 5.444 Å). The alloy has its share of Ge in each plane, at random, but its atoms that bond to the film's anions are all Si, and so are those that bear H. Its band edges are those of a 16-atom cell, which in r²SCAN lay within 0.06 eV (about 10% of the gap) of the mean of six random 64-atom ones. The film is one small, fully bonded network of about 2.3 g/cm³, which stands in for the glass. It has five N atoms near interface 1 and three near interface 2, but its band edges and permittivity are taken as the pure oxide's. The channel's atoms with one, two and three bonds to O or N number 11, 0 and 0 at interface 1, and 10, 0 and 1 at interface 2. The cell has the bonds of a model of nitrided SiO₂ on Si(110). That is one of 48 networks that were annealed by switching bonds under a model of springs, with four H atoms on chosen sorts of site. The learned potential PET-MAD relaxed the lowest, and r²SCAN chose among eight for a low energy, a clean gap, a small field in the channel and a usual density. The cell was aged until 47 anneals and pushes with PET-MAD proposed nothing that r²SCAN put 0.01 eV lower. r²SCAN then relaxed its atoms and its period. A real interface has many local structures, and this is only one.", "method": "XPS binding energies by ΔSCF in VASP 6.6.1, with plane waves to 420 eV and PAW potentials, in the screened hybrid HSE06, the meta-GGA r²SCAN and the GGA PBEsol, each self-consistent. A binding energy is the total energy with one core electron taken from one atom, less the ground state's, with the atoms held. The valence electrons relax about the hole. The hole is spherical and has no spin, and the other core electrons are frozen, so there are no multiplets, spin–orbit splittings, satellites or widths. The structures were relaxed beforehand in our DFT code's HSE06. The runs have the one k-point (¼, ¼, ¼). The electron leaves the cell, and the hole's periodic images are removed by this study's own solution of Komsa and Pasquarello's model, with the layers' calculated optical permittivities. That leaves a lone hole at its nearest interface, with the thick layer on each side going on for ever, and with any layer of under 8.5 Å between them as it is. No layer has free carriers. The defect has the lowest form that a search found near its site, from starts that were built by rule or proposed by learned potentials. It's named as it was built, and its bonds show what it became. Only a few of the added and near atoms have a hole. Most near ones were picked for a bond to an added atom or for the largest change of their potential in our DFT code, so they aren't typical. Each charge has the spin that a search for lower electronic states found in our DFT code, and keeps it with the hole. Of the charges that stayed at the defect, those given are up to three that HSE06 has lowest as the Fermi level crosses the gap of Si₀.₇₅Ge₀.₂₅, with the one at its top, and the neutral one of a bare O vacancy. None under −4 was tried, and those over +4 only for some impurities and added protons. The defect's own images are removed by that model too, with static permittivities, and its cell is lined up with the clean stack at the far atoms. The PAW files are Ge_d_GW, H, N, O and Si_GW. VASP's warning from BRMIX comes once, as a charged cell's run starts from neutral atoms' densities, and is harmless there. Where mixing didn't settle, a run went on by direct minimisation, and any error from FEXCP is that first try's.", "known_errors": "Against measurements, this study's HSE06 values (r²SCAN's at metals) were off on average by 0.32 eV (28.4%) in 55 shifts of atoms at interfaces or defects (with the right sign in 50 of the 51 of 0.3 eV or more), 0.33 eV (12.1%) in 16 shifts between layers (with the right sign in 16 of the 16 of 0.3 eV or more) and 0.42 eV (42% of a typical shift of 1 eV) in 38 lines counted from another element's or from a metal's Fermi level. Our marks are 25% with nine right signs in ten for each of the first two groups, and 0.5 eV for the third. By those, the first misses. Without GeO₂'s values, whose miss led us to change Ge's PAW file, the first group was 0.29 eV (26.6%) off, and the first misses. 49 more measured values have no calculated one. A measured peak's assignment to a bonding is itself often inferred, and some were measured on another shell, as Ga's and Ge's 3d. Of the shifts in the first two groups, Si's 36 were 0.20 eV (10.8%) off; O's 12 were 0.50 eV (32.1%) off. As a test of the frozen core, HSE06's shifts between gas molecules were set against all-electron ΔSCF in PySCF: Si 2p was, on average over 5 shifts, 0.26 eV (12%) too large; O 1s was, on average over 15 shifts, 0.02 eV (1%) off. In r²SCAN, a cell of twice the area moved six shifts in three clean stacks by up to 0.04 eV (4% of a shift of 1 eV), and a 4 × 4 mesh of k-points by up to 0.01. A shift between two layers includes this model's interface dipole. Its error can only be judged from the band offsets, which have the functional's own error too. Over this study's defects the size checks average 0.02, 0.03 and 0.07 eV at charges 0, ±1 and ±2 (about 9, 3 and 6% of the initial-state changes), though far-reaching forms have none. At ±3 and ±4, where few have one, the correction for the defect's images averages 0.4 eV (25%). No higher charge has one, so those are the least sure. ", "notes": ["An unpaired electron splits the lines of the atoms that it lies on, and the values are of the mean.", "No value is given where a run didn't converge or gave no result. That is so in HSE06 for Si132 in charge +1, O235 in charge +1 and O235 in charge 0.", "No value is given where the hole pulls an empty level under the filled ones, and draws electrons into it, which sudden photoemission need not do. That is so in r²SCAN and PBEsol for Si132 in charge +1, O235 in charge +1, Si132 in charge 0 and O235 in charge 0.", "No value is given where it wasn't run, as r²SCAN's hole had drawn electrons into an empty level. That is so in HSE06 for Si132 in charge 0."], "conventions": "A shift is positive where the binding energy is higher, and counts from a layer's mean line in the clean stack: Si 2p from that of the Si₀.₇₅Ge₀.₂₅ and O 1s from that of the amorphous SiO₂. A mean line is that of the layer's regular inner atoms, with their mean initial state and the mean screening of up to three of them. A shift's initial-state part is that of the core's Kohn–Sham level in the ground state, and its final-state part is the rest, which comes from how the hole is screened. Each binding energy is calculated as a difference from the same line in a gas, and put on an absolute scale by the measured Si 2p at 107.3 eV in SiH₄ (as given in Ozaki, arXiv:1607.05544, 2016) and O 1s at 539.9 eV in H₂O (as given in Huang, J. Chem. Theory Comput., 20, 7990, 2024). A shift uses no measured value. The valence edge of Si₀.₇₅Ge₀.₂₅ is its bulk's, at the layer's middle in the clean stack, in each functional's own bands, and a crystal's includes spin–orbit coupling. Its distance from this cell's last filled level is our DFT code's, with r²SCAN's for PBEsol. A measurement from the Fermi level is higher by that level's height over the edge. An IAO charge is an atom's charge in our DFT code's intrinsic atomic orbitals, in HSE06, without the hole. Atoms keep their numbers in the clean stack. A depth counts from the plane that divides two layers, which an interface's own atoms can lie on either side of. Both interfaces are strained Si₀.₇₅Ge₀.₂₅(110) under nitrided SiO₂. Added atoms follow the last. A change is an atom's binding energy with the defect, less its own in the clean stack. Places in Å count from the defect's centre, with z across the layers. A size check is what a cell of twice the area, relaxed again, would add to a line's initial-state part, going by the potential at that atom in our DFT code's HSE06. The values don't include it.", "mean_lines_of_the_clean_stack": [{"line": "Si 2p", "layer": "Si₀.₇₅Ge₀.₂₅", "inner_atoms": 54, "of_which_a_hole_counts_in_the_mean": 1, "shift_eV": "the zero", "Si 2p binding energy from the valence edge of Si₀.₇₅Ge₀.₂₅, eV": {"HSE06": 99.38, "r²SCAN": 99.5, "PBEsol": 99.8}, "standard_deviation_of_their_initial_state_shifts_in_PBEsol_eV": 0.05, "slope_of_the_layer's_initial_state_shifts_along_z_in_PBEsol_eV_per_nm": 0.0, "part of the line that is screening by the other layers, in the continuum model, eV": 0.02}, {"line": "Si 2p", "layer": "amorphous SiO₂", "inner_atoms": 16, "of_which_a_hole_counts_in_the_mean": 3, "shift_eV": {"HSE06": 3.92, "r²SCAN": 4.04, "PBEsol": 3.66}, "Si 2p binding energy from the valence edge of Si₀.₇₅Ge₀.₂₅, eV": {"HSE06": 103.3, "r²SCAN": 103.54, "PBEsol": 103.46}, "standard_deviation_of_their_initial_state_shifts_in_PBEsol_eV": 0.16, "slope_of_the_layer's_initial_state_shifts_along_z_in_PBEsol_eV_per_nm": 0.06, "part of the line that is screening by the other layers, in the continuum model, eV": -0.22}, {"line": "O 1s", "layer": "amorphous SiO₂", "inner_atoms": 34, "of_which_a_hole_counts_in_the_mean": 3, "shift_eV": "the zero", "O 1s binding energy from the valence edge of Si₀.₇₅Ge₀.₂₅, eV": {"HSE06": 532.25, "r²SCAN": 532.56, "PBEsol": 532.72}, "standard_deviation_of_their_initial_state_shifts_in_PBEsol_eV": 0.14, "slope_of_the_layer's_initial_state_shifts_along_z_in_PBEsol_eV_per_nm": 0.06, "part of the line that is screening by the other layers, in the continuum model, eV": -0.21}], "the_same_atoms_in_the_clean_stack": [{"atom": "Si132", "place": "6.1 Å into the amorphous SiO₂ from interface 1", "bonds_angstrom": {"H133": 1.468, "O198": 1.613, "O229": 1.623, "O235": 1.625}, "iao_charge": 1.57, "Si 2p shift, eV": {"HSE06": 3.2, "r²SCAN": 3.33, "PBEsol": 2.99}, "parts_of_PBEsol's_shift_eV": {"initial_state": 0.65, "final_state": 2.34}}, {"atom": "O235", "place": "5.6 Å into the amorphous SiO₂ from interface 1", "bonds_angstrom": {"Si159": 1.616, "Si132": 1.625}, "bond_angles_degrees": [133], "iao_charge": -0.92, "O 1s shift, eV": {"HSE06": -0.09, "r²SCAN": -0.09, "PBEsol": -0.08}, "parts_of_PBEsol's_shift_eV": {"initial_state": -0.09, "final_state": 0.01}}], "with_the_defect": [{"charge": "+1", "net_spin_moment_mu_B": 0, "Fermi levels at which our DFT code's HSE06 has it lowest of the charges that stayed at the defect, in eV over the valence edge of Si₀.₇₅Ge₀.₂₅ where that layer comes nearest, in a gap of 0.9 eV": [0.0, 0.09], "place": "5.7 Å into the amorphous SiO₂ from interface 1", "atoms_with_a_hole": [{"atom": "Si132", "which": "0.0 Å from the defect's centre", "place": "5.7 Å into the amorphous SiO₂ from interface 1", "bonds_angstrom": {"O229": 1.542, "O235": 1.547, "O198": 1.55}, "bond_angles_degrees": [118, 120, 122], "iao_charge": 1.92, "size_check_eV": 0.01}, {"atom": "O235", "which": "1.5 Å from the defect's centre", "place": "5.6 Å into the amorphous SiO₂ from interface 1", "bonds_angstrom": {"Si132": 1.547, "Si159": 1.665}, "bond_angles_degrees": [151], "iao_charge": -0.88, "size_check_eV": 0.01}], "near_atoms_angstrom": {"Si132": [0.0, 0.0, 0.0], "O229": [0.7, -1.01, -0.92], "O235": [-1.54, 0.17, 0.0], "O198": [0.82, 0.81, 1.03], "Si165": [2.34, 1.19, 1.61], "Si159": [-2.98, 0.41, 0.79], "Si161": [1.8, -2.16, -1.42], "O185": [-0.83, 0.74, -2.95], "O230": [1.57, 0.95, -2.8], "O179": [3.42, 0.23, 0.85], "O203": [2.36, -1.82, 1.95], "O234": [-2.66, 1.17, 2.17], "O215": [3.09, -2.12, -0.46], "Si164": [0.31, 1.87, -3.27], "O228": [-3.47, -1.05, 1.19], "O186": [0.93, -3.51, -1.19], "O204": [0.07, 3.14, -2.32]}, "PBEsol's initial-state changes of the near atoms' lines, with no hole, eV": {"Si132 2p": 2.98, "O229 1s": 2.15, "O235 1s": 2.24, "O198 1s": 2.33, "Si165 2p": 1.16, "Si159 2p": 1.1, "Si161 2p": 1.06, "O185 1s": 0.79, "O230 1s": 0.7, "O179 1s": 0.88, "O203 1s": 0.67, "O234 1s": 0.83, "O215 1s": 0.78, "Si164 2p": 0.62, "O228 1s": 0.78, "O186 1s": 0.73, "O204 1s": 0.58}}, {"charge": "0", "net_spin_moment_mu_B": 1, "hirshfeld_spins_in_dft's_HSE06": {"Si132": 0.68}, "Fermi levels at which our DFT code's HSE06 has it lowest of the charges that stayed at the defect, in eV over the valence edge of Si₀.₇₅Ge₀.₂₅ where that layer comes nearest, in a gap of 0.9 eV": [0.09, 0.9], "place": "6.1 Å into the amorphous SiO₂ from interface 1", "atoms_with_a_hole": [{"atom": "Si132", "which": "0.0 Å from the defect's centre", "place": "6.1 Å into the amorphous SiO₂ from interface 1", "bonds_angstrom": {"O198": 1.62, "O229": 1.631, "O235": 1.632}, "bond_angles_degrees": [107, 107, 110], "iao_charge": 1.38, "size_check_eV": 0.0}, {"atom": "O235", "which": "1.6 Å from the defect's centre", "place": "5.6 Å into the amorphous SiO₂ from interface 1", "bonds_angstrom": {"Si159": 1.618, "Si132": 1.632}, "bond_angles_degrees": [133], "iao_charge": -0.91, "size_check_eV": 0.0}], "near_atoms_angstrom": {"Si132": [0.0, 0.0, 0.0], "O198": [0.88, 1.17, 0.7], "O229": [0.82, -0.48, -1.32], "O235": [-1.42, 0.68, -0.43], "Si159": [-2.84, 0.84, 0.33], "Si161": [1.84, -1.64, -1.8], "Si165": [2.36, 1.57, 1.19], "O203": [2.47, -1.42, 1.52], "O228": [-3.38, -0.61, 0.74], "O234": [-2.63, 1.6, 1.75], "O186": [1.0, -3.04, -1.61], "O179": [3.51, 0.65, 0.45], "O215": [3.19, -1.68, -0.9], "O185": [-0.75, 1.18, -3.45], "Si167": [3.63, -0.98, 0.48], "O210": [2.45, 1.31, 2.78], "O230": [1.66, 1.43, -3.27]}, "PBEsol's initial-state changes of the near atoms' lines, with no hole, eV": {"Si132 2p": 0.26, "O198 1s": 0.1, "O229 1s": 0.11, "O235 1s": 0.13, "Si159 2p": 0.03, "Si161 2p": 0.01, "Si165 2p": 0.03, "O203 1s": 0.02, "O228 1s": 0.0, "O234 1s": 0.01, "O186 1s": 0.0, "O179 1s": 0.02, "O215 1s": 0.01, "O185 1s": 0.01, "Si167 2p": 0.01, "O210 1s": 0.02, "O230 1s": 0.0}}], "median minutes for one hole on 32 CPUs, with each functional starting from the last one's orbitals": {"PBEsol": 4.5, "r²SCAN": 5.7, "HSE06": 24.7}, "run_times": ["single points of the ground state in VASP, in PBEsol, then r²SCAN, then HSE06, 3 runs (234 to 235 atoms): 2,572 to 5,548 s each on 32 vCPUs (AMD EPYC, Intel Xeon).", "single points with a core hole in VASP, in PBEsol, then r²SCAN, then HSE06, 12 runs (234 to 235 atoms): 1,578 to 13,763 s each on 32 vCPUs (AMD EPYC, Intel Xeon).", "single points with a core hole in VASP, in PBEsol, then r²SCAN (234 atoms): 2,395 s on 32 vCPUs (Intel Xeon)."]}